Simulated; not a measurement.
{"formula": "TiCoGe", "space_group": "P-62m", "property": "surface energy and work function", "of": {"face": "(0 0 0 1)", "terminations": ["Co3Ge2, with Ti3Ge at 1.81 Å beneath it as cut", "Ti3Ge, with Co3Ge2 at 1.81 Å beneath it as cut"]}, "method": {"name": "r²SCAN on a slab", "program": "dft", "known_error": "In our r²SCAN tests on four faces of Fe and Ni, work functions were 0.25 to 1.0 eV too low, and Fe's mean surface energy matched measurement; other magnets' are untested."}, "notes": ["Those differ slightly, which adds to the error of any difference between the runs, and can by itself fail a check.", "The slab was started in the crystal's magnetic order, and no other was tried at the face.", "The surface stress is rough: in our test on one face of a metal, it went from 0.8 to 1.9 N/m with the mesh and the thickness.", "The moments are sizes, for each element's outermost atoms, however deep those lie. Each is within a sphere whose radius is about 0.4 of its atom's shortest bond, so a change in that bond at the face changes the value by that alone.", "The cut breaks 26.5 Ti–Co (2.75 to 2.92 Å), 17.7 Ti–Ge (2.60 Å) and 8.8 Co–Ge (2.38 Å) bonds per nm², for the two new faces together.", "The slab's two sides differ, so its energy and stress are their means, and any pair of numbers is in the order of the terminations.", "The slab is bare and stoichiometric. A learned potential (PET-OMat) chose its cut and starting positions, from which r²SCAN relaxed it, with its middle held. A reconstruction may have been missed, and no other thickness was tried.", "The remaining notes are on the crystal's structure and ground state.", "r²SCAN can give a metal moments that are too large, or that the real one lacks, and can choose the wrong order."], "structure": {"cell": {"a": 6.263, "c": 3.618}, "sites": [["Ti", "3f", 0.4211, 0, 0], ["Co", "3g", 0.7521, 0, 0.5], ["Ge", "1a", 0, 0, 0], ["Ge", "2d", "1/3", "2/3", 0.5]], "relaxed_in": "r²SCAN", "starting_structure": "a calculated one from the Materials Project", "slab": {"atoms": 36, "thickness_A": 14.5, "surface_cell": {"a": 6.26, "b": 6.26, "gamma": 120.0}}}, "values": {"mean_surface_energy_J_per_m2": 2.36, "work_function_eV": [4.77, 4.02], "mean_tensile_surface_stress_averaged_over_directions_N_per_m": 0.6, "outer_atoms_move_out_from_slab_middle_A": [{"Co": -0.28, "Ge": 0.15}, {"Ti": -0.15, "Ge": 0.27}], "moment_within_spheres_of_topmost_atoms_μB": [{"Co": 1.44}, {"Co": 1.16}], "their_moment_within_spheres_in_the_crystal_μB": [{"Co": 1.17}, {"Co": 1.17}]}, "ground_state": {"method": "r²SCAN", "program": "dft", "energy_above_hull_meV_per_atom": 0, "magnetic_order": "antiferromagnetic"}, "run_times": {"this_property": ["The learned potential PET-OMat, first guess at the structure, which DFT may not use (18 atoms): 11 s on 4 vCPUs (AMD EPYC).", "The learned potential PET-OMat, screening and relaxations of candidate slabs, 4 runs: from 10 s (at most 97 atoms) to 2.1 min (at most 96 atoms, 1 face) on 16 vCPUs (Intel Xeon), summing to 5.1 min.", "r²SCAN relaxation in a fixed cell (90 atoms, 16 k-points, spin-polarised, cell with vacuum, 5 steps): 79 min on 32 vCPUs (AMD EPYC).", "r²SCAN single point (90 atoms, 30 k-points, spin-polarised, cell with vacuum): 4.2 min on 32 vCPUs (AMD EPYC).", "r²SCAN single point, 3 runs (spin-polarised): from 43 s (18 atoms, 9×9×9 k-mesh) to 6.0 min (18 atoms, 840 k-points) on 16 vCPUs, summing to 10 min.", "r²SCAN single point (18 atoms, 864 k-points, spin-polarised): 9 s on one H100 GPU.", "r²SCAN relaxation in a fixed cell, 2 runs (36 atoms, spin-polarised, cell with vacuum): 1.7 min (36 k-points, 5 steps) and 4.7 min (30 k-points, 7 steps) on 16 vCPUs (AMD EPYC).", "r²SCAN relaxation in a fixed cell, unfinished (72 atoms, 16 k-points, spin-polarised, cell with vacuum): 5.9 h on 16 vCPUs (AMD EPYC).", "r²SCAN single point (36 atoms, 81 k-points, spin-polarised, cell with vacuum): 6.2 min on 16 vCPUs (AMD EPYC).", "Together these used 145 vCPU-hours and 9 s of an H100.", "These runs were for 4 cuts of its faces together."]}}